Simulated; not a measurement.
{"formula": "BaSb2F12", "space_group": "P-1", "property": "spin–orbit splittings at the band edges", "method": {"name": "r²SCAN with spin–orbit coupling", "program": "dft", "known_error": "In our tests on 11 semiconductors with no atom heavier than tellurium, r²SCAN's split-off energies were typically 5% under the measured ones (in Carrier and Wei, arXiv:cond-mat/0403409), while its gaps are usually too narrow, and its spin splittings have had only one test against measurement (Sakano et al., arXiv:1205.3005)."}, "notes": ["The bands, and so the gap, were made self-consistent with spin–orbit coupling, with no atom moved.", "The crystal has an inversion, which with time reversal keeps every level twofold, so no band's spins are split.", "The remaining notes are on the crystal's structure and ground state.", "The gap of a halide in r²SCAN+rVV10 is typically 25 to 35% too narrow, by our tests."], "structure": {"cell": {"a": 4.916, "b": 4.923, "c": 8.864, "alpha": 101.96, "beta": 91.98, "gamma": 96.95}, "sites": [["Ba", "1a", 0, 0, 0], ["Sb", "2i", 0.4023, 0.3105, 0.7181], ["F", "2i", 0.1253, 0.4637, 0.8501], ["F", "2i", 0.1724, 0.9657, 0.7027], ["F", "2i", 0.2405, 0.4017, 0.547], ["F", "2i", 0.3116, 0.8524, 0.3812], ["F", "2i", 0.3781, 0.336, 0.2176], ["F", "2i", 0.4593, 0.7797, 0.092]], "relaxed_in": "r²SCAN+rVV10", "starting_structure": "a calculated one from the Materials Project"}, "values": {"r²SCAN_gap_without_the_coupling_eV": 5.91, "r²SCAN_gap_with_the_coupling_eV": 5.92, "valence_top_at": "Γ", "conduction_bottom_at": "Γ", "valence_spin_splitting_meV": 0, "valence_spin_splitting_coefficient_α_eV_Å": 0, "conduction_spin_splitting_meV": 0, "conduction_spin_splitting_coefficient_α_eV_Å": 0}, "ground_state": {"method": "r²SCAN+rVV10", "program": "dft", "energy_above_hull_meV_per_atom": 0, "magnetic_order": "none"}, "notes_on_the_results": {"notes": ["Without the coupling, neither edge is a threefold level that lies clear of the other bands, so no split-off energy is given.", "The remaining notes are on the crystal's structure and ground state.", "The crystal's relaxation began in space group P1 with 15 atoms in the primitive cell, and ended within 0.03 Å of the higher symmetry of space group P-1."]}, "run_times": {"this_property": ["r²SCAN single point (15 atoms, 48 k-points): 17 s on 4 vCPUs (AMD EPYC).", "r²SCAN single point (15 atoms, 192 k-points): 17 s on 16 vCPUs (AMD EPYC).", "r²SCAN single point with band energies (15 atoms, 48 k-points, bands at 184 k-points): 24 s on 16 vCPUs (AMD EPYC).", "r²SCAN single point with band energies (15 atoms, 48 k-points, bands at 37 k-points): 30 s on 4 vCPUs (AMD EPYC).", "r²SCAN+SOC single point with band energies (15 atoms, 48 k-points, with a search for the band edges over many further k-points): 23 s on 16 vCPUs (AMD EPYC).", "Together these used 20 vCPU-minutes."]}}